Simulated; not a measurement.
{"formula": "V2W2Mo3", "space_group": "C2/m", "property": "surface energy and work function", "of": {"face": "(1 0 0)", "termination": "V, with Mo at 0.66 Å beneath it as cut"}, "method": {"name": "r²SCAN on a slab", "program": "dft", "known_error": "In our r²SCAN tests, work functions were 0.2 eV too low on average and up to 0.7 (37 faces of 16 crystals), and five elements' mean surface energies within 21% of measurement; compounds' are untested."}, "notes": ["The surface stress is rough: in our test on one face of a metal, it went from 0.8 to 1.9 N/m with the mesh and the thickness.", "The slab is bare and stoichiometric. A learned potential (PET-OMat) chose its cut and starting positions, from which r²SCAN relaxed it. A reconstruction may have been missed, and no other thickness was tried.", "The values leave out spin–orbit coupling."], "structure": {"cell": {"a": 9.312, "b": 4.404, "c": 5.15, "beta": 95.69}, "sites": [["V", "4i", 0.2844, 0, 0.1439], ["W", "4i", 0.4271, 0, 0.7165], ["Mo", "2a", 0, 0, 0], ["Mo", "4i", 0.1442, 0, 0.5754]], "relaxed_in": "r²SCAN", "starting_structure": "a calculated one from the Alexandria database", "slab": {"atoms": 21, "thickness_A": 13.9, "surface_cell": {"a": 4.4, "b": 5.15, "gamma": 90.0}}}, "values": {"surface_energy_J_per_m2": 3.44, "work_function_eV": 3.87, "tensile_surface_stress_averaged_over_directions_N_per_m": 1.5, "outer_atoms_move_out_from_slab_middle_A": {"V": -0.26}}, "ground_state": {"method": "r²SCAN", "program": "dft", "energy_above_hull_meV_per_atom": 12, "magnetic_order": "none"}, "notes_on_the_results": {"notes": ["The cut breaks 26.5 V–Mo (2.68 to 3.09 Å), 17.6 V–W (3.09 Å), 8.8 Mo–Mo (3.10 Å), 8.8 V–V (2.70 Å) and 8.8 W–Mo (2.66 Å) bonds per nm², for the two new faces together."]}, "run_times": {"this_property": ["The learned potential PET-OMat, first guess at the structure, which DFT may not use (7 atoms): 7 s on 4 vCPUs (AMD EPYC).", "The learned potential PET-OMat, screening and relaxations of candidate slabs, 3 runs (at most 112 atoms): from 32 s (1 face) to 1.8 min (16 faces) on 16 vCPUs (AMD EPYC), summing to 3.0 min.", "r²SCAN relaxation in a fixed cell, 4 runs (cell with vacuum): from 33 s (35 atoms, 28 k-points, 5 steps) to 90 s (42 atoms, 35 k-points, 6 steps) on 16 vCPUs (Intel Xeon), summing to 4.3 min.", "r²SCAN single point, 8 runs: from 21 s (7 atoms, 1,980 k-points) to 2.4 min (42 atoms, 77 k-points, cell with vacuum) on 16 vCPUs (Intel Xeon), summing to 8.2 min.", "Together these used 4.1 vCPU-hours.", "These runs were for 4 cuts of its faces together."]}}